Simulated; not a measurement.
{"formula": "RbY2AgTe4", "space_group": "Cmcm", "property": "Bader charges", "method": {"name": "r²SCAN+rVV10, with Bader's analysis of the density", "program": "our DFT code", "known_error": "In our tests on over 100 crystals, our DFT code's and VASP's mean charges of an element differed by 0.01 e in the median, and by about 0.3 e at most, in perchlorates, where our DFT code's match a calculation with all the electrons."}, "notes": ["Sites are numbered by element in the order of the structure's list, and are given only where an element's atoms differ by 0.05 e or more.", "A Bader charge is not an oxidation state: in a salt it's usually smaller, and in an alloy it also counts how the atoms share the space.", "Our own script averages the atoms' charges, and gives any maximum of the density on a bond between two like atoms of a non-metal or metalloid to those atoms.", "The values leave out spin–orbit coupling.", "The remaining notes are on the crystal's structure and ground state.", "r²SCAN+rVV10 puts Cu's and Ag's filled d levels too high, so such a compound's gap is typically 0.6 to 1.1 eV too narrow, and can close.", "With spin–orbit coupling a gap in r²SCAN+rVV10 is usually too narrow, so it needn't be nearer the real one than the gap without."], "structure": {"cell": {"a": 4.463, "b": 15.008, "c": 15.703}, "sites": [["Rb", "4c", 0, 0.1228, 0.25], ["Ag", "4c", 0, 0.8393, 0.25], ["Y", "8f", 0, 0.3684, 0.068], ["Te", "4a", 0, 0, 0], ["Te", "4c", 0, 0.4459, 0.25], ["Te", "8f", 0, 0.2668, 0.6048]], "relaxed_in": "r²SCAN+rVV10", "starting_structure": "a calculated one from the Alexandria database"}, "values": {"mean_charges_e": {"Rb": 0.78, "Ag": 0.02, "Y": 1.88, "Te": -1.14}, "charges_of_unlike_sites_e": {"Te1": -1.33, "Te2": -0.95, "Te3": -1.14}, "mean_basin_volumes_Å3": {"Rb": 27.2, "Ag": 22.4, "Y": 16.9, "Te": 44.9}}, "ground_state": {"method": "r²SCAN+rVV10", "program": "our DFT code", "energy_above_hull_meV_per_atom": 19, "magnetic_order": "none"}, "run_times": {"this_property": ["Our DFT code, r²SCAN+rVV10 single point with Bader charges (16 atoms, 80 k-points): 33 s on 16 vCPUs (Intel Xeon)."]}}